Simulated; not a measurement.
{"material": "amorphous Er₀.₅Sc₀.₅O₀.₉₁N₀.₃₉ on GaAs", "family": "amorphous insulators on silicon, germanium and other cubic channels", "design": {"channel": "GaAs", "host": "Sc", "guest": "Er", "share": 0.5, "nitrogen": 0.3}, "what": "one periodic stack of amorphous Er₀.₅Sc₀.₅O₀.₉₁N₀.₃₉ and GaAs(001), with two interfaces", "formula": "Er29Ga48Sc29As40N26O60", "method": "A stack is periodic, with two abrupt interfaces on GaAs(001), and has no native oxide, interlayer, hydrogen or fixed charge. Both of the channel's faces end in Ga. The insulator has just enough extra anions to take the electrons of the faces' cut bonds. The insulator was melted and quenched between the faces by the learned potential PET-MAD, with every mass set to 25 u, under restraints that keep the channel whole, its back bonds free of anions, the anions apart and the film unpolarised. Then r²SCAN relaxed it for up to about eight steps at one k-point, with the channel's inner planes held, and lined up the two sides by the potentials at their atoms. The insulator's edges are medians over 6 cells of the glass alone, which PET-MAD quenched and r²SCAN relaxed. They are from PBE0 with 1/ε∞ of exact exchange, in one snapshot of PET-MAD's zero-point and 300 K vibrations. The channel's edges are HSE06's at r²SCAN's lattice, with the valence edge raised as spin–orbit coupling raises r²SCAN's. The code is our DFT code, but for the channel's lattice and spin–orbit shift and the glass's ε∞, which are VASP's.", "check_against_measurements": {"summary": "This method failed its check, against internal photoemission from one group on 12 channels and photoemission from seven groups on silicon. Between channels, a change in the insulator's conduction edge over the channel's valence edge was 0.68 eV off (root mean square), where 0.5 was allowed and predicting no change gives 0.70. A change of insulator was 0.69 eV off for electrons, against 0.64, and 0.87 for holes, against 0.92. Without silica, both were about twice as far off as predicting no change. Against internal photoemission, the conduction edges of insulators other than silica lay 0.5 eV too low on silicon, on average, and 0.5 eV too high on germanium. Barriers for holes were 0.7 eV too high on average, and Al₂O₃'s and HfO₂'s on silicon 0.9 to 2.3 eV too high. Nine of the alloy channels weren't compared, SiGe among them. The channel's gap, which the barrier for electrons subtracts, is unchecked, as are the density, the permittivity and the bonds.", "properties": {}}, "known_limit": "Where our DFT code holds a lanthanide's 4f shell in the core, it uses pslibrary's PAW files with an added f projector. That projector was set by agreement with VASP, so a repeat in VASP isn't wholly independent.", "caveats": ["The potential feels no long-range field, and it sets where the ions near the interface end up, and so the interface's dipole. Melting eight pairs again in r²SCAN moved their mean barriers by up to 0.7 eV, and the standard errors leave that out.", "A stack has a gap if r²SCAN gives it over 0.3 eV at its one k-point. The others are averaged in, and the mean is unsound if they are the majority.", "The learned potential treated Er as Y. DFT has Er with its 4f shell in the core, so the edges leave out any 4f levels.", "By our own rule, a cell is partly crystallised if its cations' strongest Bragg peak is over half a perfect crystal's. Glassy ones have 0.15 to 0.4 of it, and some lie between.", "The hybrid's gaps of these glasses can miss those of real films by about 2 eV either way. Silica's is 9.9 eV against a measured 8.9 (Afanas'ev and Stesmans, 2000)."], "this_stack": {"electron_barrier_ev": 1.379, "hole_barrier_ev": 1.118, "r2scan_gap_at_one_k_point_ev": 1.437}, "mean_of_all_stacks": {"electron_barrier_ev": 1.32, "hole_barrier_ev": 1.184, "percent_with_a_gap": 80.0}, "partly_crystallised": false, "strongest_bragg_peak_of_the_cations": 0.206, "mean_atom_of_the_channel_faces": {"bonds_to_insulator_anions": 1.688, "bonds_to_insulator_cations": 0.188, "bonds_along_the_face": 0.0, "share_with_under_four_bonds": 0.25}, "largest_force_left_ev_angstrom": 0.319, "quench_ps": 13.8, "structure_from_learned_potential": {"lattice_angstrom": [[11.336, 0.0, 0.0], [0.0, 11.336, 0.0], [0.0, 0.0, 32.941]], "sites_fractional": [["Ga", 0.9853, 0.9882, 0.4289], ["Ga", 0.2716, 0.2944, 0.4271], ["Ga", 0.9629, 0.4575, 0.4407], ["Ga", 0.2659, 0.7503, 0.4273], ["Ga", 0.5322, 0.0383, 0.4371], ["Ga", 0.7566, 0.2394, 0.4321], ["Ga", 0.4749, 0.4971, 0.4276], ["Ga", 0.683, 0.69, 0.4226], ["As", 0.1112, 0.38, 0.3887], ["As", 0.3819, 0.1337, 0.3909], ["As", 0.126, 0.8732, 0.3894], ["As", 0.3714, 0.6263, 0.3812], ["As", 0.6234, 0.3692, 0.3907], ["As", 0.8737, 0.1193, 0.3849], ["As", 0.6222, 0.8792, 0.3923], ["As", 0.8674, 0.6123, 0.3942], ["Ga", 0.9994, 0.2497, 0.3438], ["Ga", 0.2544, 0.0042, 0.3458], ["Ga", 0.9956, 0.744, 0.3463], ["Ga", 0.2409, 0.4976, 0.3433], ["Ga", 0.5037, 0.2505, 0.3446], ["Ga", 0.7467, 0.9952, 0.3439], ["Ga", 0.5007, 0.756, 0.3434], ["Ga", 0.7471, 0.4931, 0.3459], ["As", 0.125, 0.125, 0.3011], ["As", 0.375, 0.375, 0.3011], ["As", 0.125, 0.625, 0.3011], ["As", 0.375, 0.875, 0.3011], ["As", 0.625, 0.125, 0.3011], ["As", 0.875, 0.375, 0.3011], ["As", 0.625, 0.625, 0.3011], ["As", 0.875, 0.875, 0.3011], ["Ga", 0.0, 0.0, 0.2581], ["Ga", 0.25, 0.25, 0.2581], ["Ga", 0.0, 0.5, 0.2581], ["Ga", 0.25, 0.75, 0.2581], ["Ga", 0.5, 0.0, 0.2581], ["Ga", 0.75, 0.25, 0.2581], ["Ga", 0.5, 0.5, 0.2581], ["Ga", 0.75, 0.75, 0.2581], ["As", 0.125, 0.375, 0.2151], ["As", 0.375, 0.125, 0.2151], ["As", 0.125, 0.875, 0.2151], ["As", 0.375, 0.625, 0.2151], ["As", 0.625, 0.375, 0.2151], ["As", 0.875, 0.125, 0.2151], ["As", 0.625, 0.875, 0.2151], ["As", 0.875, 0.625, 0.2151], ["Ga", 0.0, 0.25, 0.1721], ["Ga", 0.25, 0.0, 0.1721], ["Ga", 0.0, 0.75, 0.1721], ["Ga", 0.25, 0.5, 0.1721], ["Ga", 0.5, 0.25, 0.1721], ["Ga", 0.75, 0.0, 0.1721], ["Ga", 0.5, 0.75, 0.1721], ["Ga", 0.75, 0.5, 0.1721], ["As", 0.125, 0.125, 0.1291], ["As", 0.375, 0.375, 0.1291], ["As", 0.125, 0.625, 0.1291], ["As", 0.375, 0.875, 0.1291], ["As", 0.625, 0.125, 0.1291], ["As", 0.875, 0.375, 0.1291], ["As", 0.625, 0.625, 0.1291], ["As", 0.875, 0.875, 0.1291], ["Ga", 0.0017, 0.0004, 0.088], ["Ga", 0.2397, 0.2588, 0.0872], ["Ga", 0.998, 0.5014, 0.0856], ["Ga", 0.2546, 0.746, 0.0886], ["Ga", 0.5048, 0.9979, 0.0862], ["Ga", 0.7388, 0.2572, 0.0843], ["Ga", 0.5077, 0.493, 0.0839], ["Ga", 0.7498, 0.7527, 0.0848], ["As", 0.1167, 0.3791, 0.0388], ["As", 0.372, 0.1311, 0.0493], ["As", 0.1342, 0.8761, 0.0473], ["As", 0.3815, 0.6289, 0.046], ["As", 0.6262, 0.3726, 0.0337], ["As", 0.8766, 0.1293, 0.0448], ["As", 0.6355, 0.8878, 0.0384], ["As", 0.8723, 0.6237, 0.042], ["Ga", 0.9636, 0.2651, 0.9976], ["Ga", 0.2328, 0.0294, 0.0092], ["Ga", 0.0052, 0.7563, 0.007], ["Ga", 0.2758, 0.491, 0.0039], ["Ga", 0.4682, 0.2478, 0.9975], ["Ga", 0.8095, 0.9892, 0.9959], ["Ga", 0.5175, 0.7378, 0.0014], ["Ga", 0.7375, 0.5356, 0.9897], ["O", 0.575, 0.6078, 0.7167], ["O", 0.2848, 0.0138, 0.6457], ["Sc", 0.943, 0.526, 0.6463], ["O", 0.5741, 0.7658, 0.6305], ["O", 0.5505, 0.0213, 0.6351], ["O", 0.6599, 0.1284, 0.4641], ["Er", 0.7135, 0.083, 0.6011], ["Er", 0.184, 0.7505, 0.6029], ["Er", 0.6754, 0.6104, 0.6623], ["O", 0.4453, 0.8276, 0.9584], ["N", 0.5649, 0.3067, 0.6994], ["O", 0.8118, 0.8662, 0.5413], ["N", 0.9496, 0.4338, 0.5909], ["Er", 0.9129, 0.5789, 0.5469], ["Sc", 0.2162, 0.2614, 0.8504], ["O", 0.064, 0.7296, 0.9549], ["Sc", 0.6415, 0.9595, 0.6843], ["Er", 0.5795, 0.9742, 0.9474], ["O", 0.3561, 0.358, 0.9799], ["Er", 0.9491, 0.4423, 0.8969], ["N", 0.8124, 0.5324, 0.9377], ["N", 0.3993, 0.1335, 0.759], ["Er", 0.8933, 0.0902, 0.8914], ["O", 0.3282, 0.6952, 0.6477], ["N", 0.9456, 0.6418, 0.8691], ["Er", 0.2307, 0.1473, 0.5914], ["N", 0.2797, 0.4093, 0.7222], ["O", 0.0462, 0.4341, 0.6848], ["Sc", 0.325, 0.0282, 0.7118], ["O", 0.4375, 0.9859, 0.4795], ["Sc", 0.0961, 0.8129, 0.7549], ["O", 0.6141, 0.0786, 0.8016], ["N", 0.1515, 0.8522, 0.8124], ["Sc", 0.1259, 0.2226, 0.931], ["Sc", 0.9658, 0.2592, 0.8011], ["O", 0.1952, 0.9123, 0.7184], ["Er", 0.6299, 0.5796, 0.9109], ["O", 0.2437, 0.5235, 0.5478], ["Er", 0.3142, 0.3531, 0.5164], ["N", 0.9898, 0.9149, 0.889], ["Sc", 0.3159, 0.4114, 0.9219], ["N", 0.3868, 0.6219, 0.7804], ["Er", 0.4296, 0.8216, 0.5175], ["N", 0.872, 0.6691, 0.6868], ["Er", 0.9676, 0.4938, 0.7436], ["N", 0.1201, 0.6319, 0.7464], ["Sc", 0.1657, 0.6267, 0.5059], ["N", 0.9504, 0.0105, 0.4813], ["N", 0.5582, 0.5014, 0.6173], ["Sc", 0.8914, 0.7984, 0.6419], ["Er", 0.5865, 0.5339, 0.5155], ["O", 0.2013, 0.2152, 0.4735], ["O", 0.1165, 0.2825, 0.5542], ["N", 0.3525, 0.4153, 0.4539], ["O", 0.4579, 0.9083, 0.6982], ["O", 0.6749, 0.8388, 0.7277], ["Er", 0.474, 0.3299, 0.636], ["N", 0.8763, 0.1259, 0.5514], ["Sc", 0.0926, 0.9033, 0.9384], ["Er", 0.2112, 0.5732, 0.6885], ["Er", 0.4722, 0.4551, 0.734], ["O", 0.7107, 0.7514, 0.8899], ["Er", 0.495, 0.7644, 0.7413], ["O", 0.2621, 0.5576, 0.953], ["O", 0.928, 0.8781, 0.7471], ["O", 0.452, 0.4904, 0.8977], ["Er", 0.7408, 0.4139, 0.8027], ["O", 0.5577, 0.3687, 0.7875], ["Sc", 0.4383, 0.0469, 0.8113], ["Sc", 0.0887, 0.7553, 0.8615], ["Sc", 0.4619, 0.6506, 0.6034], ["O", 0.1971, 0.16, 0.7113], ["Er", 0.5895, 0.8452, 0.849], ["Er", 0.0014, 0.9188, 0.548], ["Sc", 0.5382, 0.1892, 0.5343], ["O", 0.3559, 0.8291, 0.5794], ["O", 0.8866, 0.3164, 0.4603], ["N", 0.6075, 0.6304, 0.9746], ["Er", 0.4623, 0.5066, 0.8316], ["O", 0.8255, 0.5899, 0.779], ["O", 0.1106, 0.5883, 0.6277], ["Sc", 0.4247, 0.9005, 0.6348], ["O", 0.0709, 0.4105, 0.792], ["Er", 0.094, 0.0087, 0.6677], ["Sc", 0.2585, 0.257, 0.7595], ["Sc", 0.6854, 0.7901, 0.5773], ["Sc", 0.8168, 0.7407, 0.7407], ["O", 0.8159, 0.6778, 0.6016], ["Er", 0.3396, 0.7053, 0.9192], ["O", 0.506, 0.3623, 0.523], ["N", 0.3652, 0.1682, 0.5399], ["O", 0.0693, 0.7243, 0.5447], ["O", 0.2326, 0.8551, 0.9023], ["Sc", 0.3235, 0.7543, 0.8199], ["N", 0.5806, 0.6074, 0.4536], ["Sc", 0.8013, 0.6733, 0.8348], ["N", 0.2744, 0.3379, 0.6241], ["O", 0.4557, 0.7138, 0.8645], ["O", 0.1438, 0.3833, 0.8968], ["N", 0.2785, 0.7458, 0.4817], ["Sc", 0.1484, 0.4341, 0.5908], ["O", 0.8078, 0.2283, 0.6307], ["O", 0.4521, 0.8735, 0.7981], ["Er", 0.8763, 0.7311, 0.9256], ["O", 0.7628, 0.0286, 0.943], ["O", 0.7831, 0.4494, 0.6591], ["Sc", 0.9577, 0.24, 0.5961], ["N", 0.5555, 0.7027, 0.5486], ["O", 0.3056, 0.2363, 0.9044], ["O", 0.5967, 0.2433, 0.5903], ["N", 0.0422, 0.876, 0.6197], ["O", 0.7012, 0.0934, 0.7203], ["O", 0.6268, 0.0264, 0.5447], ["O", 0.7446, 0.8242, 0.8072], ["O", 0.7535, 0.4893, 0.5375], ["O", 0.0195, 0.5322, 0.4874], ["Sc", 0.5676, 0.1975, 0.7524], ["O", 0.5125, 0.9842, 0.8851], ["Sc", 0.2105, 0.5265, 0.7895], ["Er", 0.3364, 0.0467, 0.9097], ["O", 0.2907, 0.0762, 0.8456], ["O", 0.7725, 0.9285, 0.6413], ["Er", 0.728, 0.3934, 0.5955], ["O", 0.8672, 0.3351, 0.8475], ["N", 0.0752, 0.176, 0.6358], ["O", 0.3099, 0.3745, 0.8154], ["O", 0.6601, 0.5511, 0.8425], ["O", 0.0789, 0.1518, 0.8785], ["Sc", 0.165, 0.2966, 0.6736], ["Er", 0.7833, 0.9985, 0.7776], ["Er", 0.0114, 0.1964, 0.5022], ["N", 0.8525, 0.3188, 0.7559], ["N", 0.9528, 0.259, 0.943], ["N", 0.1815, 0.0601, 0.9583], ["O", 0.1341, 0.1804, 0.7992], ["Er", 0.7641, 0.28, 0.694], ["O", 0.913, 0.0822, 0.8202], ["O", 0.2245, 0.6329, 0.8496], ["Sc", 0.1035, 0.0201, 0.8324], ["Sc", 0.7768, 0.0221, 0.5099], ["Sc", 0.2837, 0.0731, 0.4986], ["O", 0.4811, 0.1264, 0.9594], ["O", 0.1564, 0.033, 0.5381], ["O", 0.9142, 0.8753, 0.98]]}, "structure_after_r2scan": {"lattice_angstrom": [[11.336, 0.0, 0.0], [0.0, 11.336, 0.0], [0.0, 0.0, 32.941]], "sites_fractional": [["Ga", 0.9858, 0.9901, 0.4291], ["Ga", 0.272, 0.2913, 0.4273], ["Ga", 0.9621, 0.4553, 0.4417], ["Ga", 0.2692, 0.7506, 0.4277], ["Ga", 0.5323, 0.0384, 0.4384], ["Ga", 0.7605, 0.2368, 0.4314], ["Ga", 0.4776, 0.4943, 0.4285], ["Ga", 0.6841, 0.6884, 0.423], ["As", 0.1117, 0.3792, 0.3891], ["As", 0.383, 0.1324, 0.3911], ["As", 0.1266, 0.8725, 0.39], ["As", 0.3731, 0.6244, 0.3816], ["As", 0.6254, 0.3675, 0.3908], ["As", 0.8755, 0.1182, 0.3838], ["As", 0.6212, 0.878, 0.3925], ["As", 0.867, 0.61, 0.3941], ["Ga", 0.0003, 0.2502, 0.3438], ["Ga", 0.2544, 0.0035, 0.3463], ["Ga", 0.9954, 0.7433, 0.3468], ["Ga", 0.2409, 0.4975, 0.3438], ["Ga", 0.5038, 0.2502, 0.3448], ["Ga", 0.7457, 0.9939, 0.3441], ["Ga", 0.5001, 0.755, 0.3437], ["Ga", 0.7462, 0.4925, 0.3458], ["As", 0.125, 0.125, 0.3011], ["As", 0.375, 0.375, 0.3011], ["As", 0.125, 0.625, 0.3011], ["As", 0.375, 0.875, 0.3011], ["As", 0.625, 0.125, 0.3011], ["As", 0.875, 0.375, 0.3011], ["As", 0.625, 0.625, 0.3011], ["As", 0.875, 0.875, 0.3011], ["Ga", 0.0, 0.0, 0.2581], ["Ga", 0.25, 0.25, 0.2581], ["Ga", 0.0, 0.5, 0.2581], ["Ga", 0.25, 0.75, 0.2581], ["Ga", 0.5, 0.0, 0.2581], ["Ga", 0.75, 0.25, 0.2581], ["Ga", 0.5, 0.5, 0.2581], ["Ga", 0.75, 0.75, 0.2581], ["As", 0.125, 0.375, 0.2151], ["As", 0.375, 0.125, 0.2151], ["As", 0.125, 0.875, 0.2151], ["As", 0.375, 0.625, 0.2151], ["As", 0.625, 0.375, 0.2151], ["As", 0.875, 0.125, 0.2151], ["As", 0.625, 0.875, 0.2151], ["As", 0.875, 0.625, 0.2151], ["Ga", 0.0, 0.25, 0.1721], ["Ga", 0.25, 0.0, 0.1721], ["Ga", 0.0, 0.75, 0.1721], ["Ga", 0.25, 0.5, 0.1721], ["Ga", 0.5, 0.25, 0.1721], ["Ga", 0.75, 0.0, 0.1721], ["Ga", 0.5, 0.75, 0.1721], ["Ga", 0.75, 0.5, 0.1721], ["As", 0.125, 0.125, 0.1291], ["As", 0.375, 0.375, 0.1291], ["As", 0.125, 0.625, 0.1291], ["As", 0.375, 0.875, 0.1291], ["As", 0.625, 0.125, 0.1291], ["As", 0.875, 0.375, 0.1291], ["As", 0.625, 0.625, 0.1291], ["As", 0.875, 0.875, 0.1291], ["Ga", 0.0022, 0.9998, 0.0872], ["Ga", 0.2403, 0.2583, 0.0865], ["Ga", 0.9994, 0.4996, 0.0849], ["Ga", 0.2562, 0.7444, 0.0878], ["Ga", 0.506, 0.9966, 0.0857], ["Ga", 0.7402, 0.2551, 0.0831], ["Ga", 0.5091, 0.4918, 0.0828], ["Ga", 0.7498, 0.752, 0.084], ["As", 0.1186, 0.3778, 0.0375], ["As", 0.3732, 0.1296, 0.0491], ["As", 0.1334, 0.8735, 0.0466], ["As", 0.3837, 0.6284, 0.0443], ["As", 0.6271, 0.3706, 0.0321], ["As", 0.8763, 0.1256, 0.0434], ["As", 0.6344, 0.8857, 0.0376], ["As", 0.8709, 0.62, 0.0418], ["Ga", 0.964, 0.2619, 0.9964], ["Ga", 0.2346, 0.0273, 0.0086], ["Ga", 0.0021, 0.7534, 0.0066], ["Ga", 0.2801, 0.4885, 0.002], ["Ga", 0.4674, 0.2413, 0.9957], ["Ga", 0.8058, 0.9851, 0.994], ["Ga", 0.5175, 0.7373, 0.9984], ["Ga", 0.74, 0.5369, 0.987], ["O", 0.5782, 0.6124, 0.7164], ["O", 0.2859, 0.0192, 0.6445], ["Sc", 0.9418, 0.5315, 0.6462], ["O", 0.5745, 0.7658, 0.631], ["O", 0.5508, 0.021, 0.6338], ["O", 0.6628, 0.1276, 0.4622], ["Er", 0.7117, 0.0883, 0.6015], ["Er", 0.1812, 0.7533, 0.6019], ["Er", 0.6758, 0.6138, 0.6624], ["O", 0.4489, 0.8255, 0.9549], ["N", 0.5661, 0.311, 0.6985], ["O", 0.81, 0.8749, 0.543], ["N", 0.9472, 0.4369, 0.5909], ["Er", 0.9098, 0.5801, 0.548], ["Sc", 0.2195, 0.2599, 0.8499], ["O", 0.0622, 0.7252, 0.9548], ["Sc", 0.6417, 0.9615, 0.6835], ["Er", 0.5799, 0.9706, 0.9441], ["O", 0.3579, 0.354, 0.9784], ["Er", 0.9527, 0.4448, 0.895], ["N", 0.8143, 0.5316, 0.9351], ["N", 0.4033, 0.1348, 0.7589], ["Er", 0.9006, 0.0817, 0.8903], ["O", 0.3255, 0.6965, 0.6461], ["N", 0.9502, 0.6404, 0.8685], ["Er", 0.2298, 0.1574, 0.5913], ["N", 0.2836, 0.4196, 0.7246], ["O", 0.0492, 0.4401, 0.684], ["Sc", 0.3271, 0.0307, 0.712], ["O", 0.4364, 0.9839, 0.4802], ["Sc", 0.0982, 0.813, 0.7537], ["O", 0.6184, 0.0792, 0.8005], ["N", 0.1566, 0.8489, 0.8114], ["Sc", 0.1279, 0.2211, 0.9299], ["Sc", 0.9668, 0.261, 0.7992], ["O", 0.193, 0.9189, 0.7177], ["Er", 0.6321, 0.5823, 0.9085], ["O", 0.2376, 0.5233, 0.5457], ["Er", 0.3128, 0.3579, 0.516], ["N", 0.9922, 0.9101, 0.8897], ["Sc", 0.3217, 0.4092, 0.9198], ["N", 0.3925, 0.6205, 0.7804], ["Er", 0.4256, 0.822, 0.5183], ["N", 0.8693, 0.6729, 0.686], ["Er", 0.9717, 0.4955, 0.7428], ["N", 0.1243, 0.6331, 0.7426], ["Sc", 0.1589, 0.632, 0.5061], ["N", 0.9505, 0.0132, 0.4813], ["N", 0.5585, 0.5046, 0.6184], ["Sc", 0.8916, 0.8026, 0.6417], ["Er", 0.5867, 0.5396, 0.5165], ["O", 0.2, 0.2161, 0.4739], ["O", 0.1153, 0.2854, 0.555], ["N", 0.3552, 0.4107, 0.4535], ["O", 0.4579, 0.9072, 0.6976], ["O", 0.6754, 0.8443, 0.7281], ["Er", 0.4744, 0.3361, 0.6365], ["N", 0.8813, 0.1257, 0.5525], ["Sc", 0.0951, 0.9, 0.9394], ["Er", 0.2116, 0.5737, 0.6859], ["Er", 0.4794, 0.4591, 0.7334], ["O", 0.7162, 0.7502, 0.8881], ["Er", 0.5005, 0.7687, 0.7413], ["O", 0.2711, 0.556, 0.9512], ["O", 0.9282, 0.8775, 0.7476], ["O", 0.4605, 0.4853, 0.8959], ["Er", 0.7463, 0.4206, 0.8009], ["O", 0.563, 0.3737, 0.7861], ["Sc", 0.4442, 0.0459, 0.8115], ["Sc", 0.094, 0.7571, 0.8622], ["Sc", 0.462, 0.6526, 0.6039], ["O", 0.2029, 0.1645, 0.7105], ["Er", 0.5925, 0.8418, 0.8484], ["Er", 0.9983, 0.9262, 0.5505], ["Sc", 0.5363, 0.2013, 0.5365], ["O", 0.352, 0.8314, 0.5785], ["O", 0.8903, 0.3122, 0.4601], ["N", 0.6129, 0.6338, 0.9723], ["Er", 0.468, 0.504, 0.8305], ["O", 0.8317, 0.5907, 0.778], ["O", 0.1091, 0.5932, 0.6264], ["Sc", 0.4229, 0.9021, 0.6344], ["O", 0.0792, 0.4062, 0.7865], ["Er", 0.1025, 0.0114, 0.6661], ["Sc", 0.2622, 0.2587, 0.7594], ["Sc", 0.687, 0.7927, 0.5787], ["Sc", 0.8163, 0.7426, 0.7406], ["O", 0.8177, 0.6801, 0.6014], ["Er", 0.3393, 0.7017, 0.9153], ["O", 0.5005, 0.3739, 0.525], ["N", 0.3634, 0.1751, 0.5401], ["O", 0.0658, 0.7302, 0.5453], ["O", 0.2354, 0.8571, 0.9037], ["Sc", 0.3287, 0.7514, 0.8194], ["N", 0.584, 0.604, 0.4541], ["Sc", 0.8052, 0.6742, 0.8344], ["N", 0.2739, 0.3439, 0.6244], ["O", 0.4662, 0.71, 0.8641], ["O", 0.1458, 0.3798, 0.8949], ["N", 0.2796, 0.7444, 0.4821], ["Sc", 0.1468, 0.4384, 0.5903], ["O", 0.8049, 0.2327, 0.6303], ["O", 0.458, 0.8718, 0.798], ["Er", 0.8792, 0.728, 0.9245], ["O", 0.7619, 0.024, 0.9408], ["O", 0.7819, 0.4529, 0.6591], ["Sc", 0.9565, 0.243, 0.5966], ["N", 0.5552, 0.7078, 0.5487], ["O", 0.3084, 0.2324, 0.9037], ["O", 0.5953, 0.2509, 0.5924], ["N", 0.0434, 0.8803, 0.6196], ["O", 0.7045, 0.0966, 0.7192], ["O", 0.6294, 0.045, 0.5445], ["O", 0.7449, 0.8249, 0.8064], ["O", 0.7505, 0.4938, 0.5392], ["O", 0.0127, 0.537, 0.4878], ["Sc", 0.5718, 0.2005, 0.7521], ["O", 0.5133, 0.9822, 0.883], ["Sc", 0.2223, 0.5197, 0.781], ["Er", 0.3373, 0.0438, 0.9092], ["O", 0.2931, 0.0725, 0.8453], ["O", 0.7685, 0.9282, 0.6388], ["Er", 0.7263, 0.3988, 0.5971], ["O", 0.8751, 0.3485, 0.8441], ["N", 0.0759, 0.18, 0.6361], ["O", 0.3155, 0.3734, 0.8154], ["O", 0.6635, 0.5523, 0.8408], ["O", 0.0817, 0.1461, 0.8781], ["Sc", 0.164, 0.2993, 0.6734], ["Er", 0.7838, 0.9977, 0.777], ["Er", 0.0158, 0.1929, 0.504], ["N", 0.8533, 0.3238, 0.754], ["N", 0.9546, 0.2561, 0.9418], ["N", 0.1842, 0.0592, 0.9578], ["O", 0.1368, 0.1799, 0.7988], ["Er", 0.763, 0.2835, 0.6932], ["O", 0.9109, 0.0832, 0.8201], ["O", 0.2376, 0.6435, 0.8566], ["Sc", 0.1118, 0.0206, 0.831], ["Sc", 0.7784, 0.0284, 0.5109], ["Sc", 0.2833, 0.0758, 0.4996], ["O", 0.4791, 0.1178, 0.958], ["O", 0.1507, 0.0427, 0.5384], ["O", 0.9098, 0.8694, 0.9794]]}, "definitions": "The barrier for holes is the channel's valence edge less the insulator's, and that for electrons is the insulator's conduction edge less the channel's. By our own rule, the glass's valence edge passes over one filled level for every 20 anions, which in oxides usually puts it 0.2 to 0.7 eV under the highest, and with nitrogen can put it further. Its conduction edge passes over up to as many empty levels that are spread over fewer than ten atoms.", "run_times": ["r²SCAN and HSE06 on the channel's crystal in our DFT code (8 atoms): 46 s on 16 vCPUs (Intel Xeon).", "melt, quench and vibrations of the glass with PET-MAD, 6 runs (106 atoms): 970 to 2,035 s each on 4 vCPUs (Intel Xeon).", "r²SCAN relaxation of the glass in our DFT code, 6 runs (106 atoms): 357 to 1,225 s each on 16 vCPUs (AMD EPYC, Intel Xeon).", "levels of the glass in our DFT code, once with HSE06 and twice with dielectric-dependent PBE0, 6 runs (106 atoms): 338 to 876 s each on 16 vCPUs (AMD EPYC, Intel Xeon).", "melt and quench of the insulator on the channel with PET-MAD, 10 runs (232 atoms): 722 to 2,014 s each on 16 vCPUs (AMD EPYC, Intel Xeon).", "r²SCAN relaxation of the stack in our DFT code, 10 runs (232 atoms): 380 to 943 s each on 16 vCPUs (AMD EPYC, Intel Xeon)."]}